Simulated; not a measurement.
{"formula": "Pd3PtTe", "space_group": "C2/m", "property": "band gap", "method": {"name": "HSE06, without phonons or spin–orbit coupling", "program": "dft", "known_error": "In our tests HSE06 closed several narrow gaps, of up to 0.3 eV, and an optical one of 0.75 eV. A zero can also be false where the real crystal has a lower symmetry."}, "notes": ["The calculation keeps the crystal's symmetry, so it could miss a gap that needs orbitals or charges to order, or atoms to pair."], "structure": {"cell": {"a": 7.893, "b": 4.534, "c": 9.6, "beta": 105.43}, "sites": [["Pd", "4i", 0.0941, 0, 0.2815], ["Pd", "4i", 0.1965, 0, 0.5894], ["Pd", "4i", 0.3033, 0, 0.9104], ["Pt", "4i", 0.4058, 0, 0.2184], ["Te", "2a", 0, 0, 0], ["Te", "2d", 0, 0.5, 0.5]], "relaxed_in": "r²SCAN", "starting_structure": "a calculated one from the Alexandria database"}, "values": {"band_gap_eV": 0.0, "band_gap_with_spin_orbit_eV": null}, "ground_state": {"method": "r²SCAN", "program": "dft", "energy_above_hull_meV_per_atom": 81, "band_gap_eV": 0.0, "band_gap_with_spin_orbit_eV": 0.0, "magnetic_order": "none"}, "notes_on_the_results": {"notes": ["HSE06 with spin–orbit coupling wasn't run, since so plain a metal would have no gap with it either.", "The remaining notes are on the crystal's structure and ground state.", "The crystal's structure is within 0.1 Å of space group R-3m."]}, "run_times": {"this_property": ["HSE06 single point with band energies (10 atoms, 100 k-points, bands at 7 k-points): 35 s on 16 vCPUs (Intel Xeon).", "HSE06 single point (10 atoms, 100 k-points): 19 s on 16 vCPUs (Intel Xeon).", "Together these used 14 vCPU-minutes."]}}